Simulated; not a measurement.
{"formula": "K3CdZn2F9", "space_group": "P-3m1", "property": "effective masses", "method": {"name": "r²SCAN without spin–orbit coupling or phonons, as the bare bands' conductivity masses, averaged over each edge's carriers at 300 K", "program": "The DFT code and BoltzTraP2 26.3.1", "known_error": "In our tests against HSE06 with spin–orbit coupling, r²SCAN's mean masses were 8% off for the electrons of 12 semiconductors and 13% off for the holes of nine, which were mostly too light."}, "notes": ["The distance to the next band is the least at one k-point, among the states within 0.1 eV of the edge.", "The remaining notes are on the crystal's structure and ground state.", "The gap of a halide in r²SCAN is typically 25 to 35% too narrow, by our tests."], "structure": {"cell": {"a": 5.863, "c": 7.229}, "sites": [["K", "1a", 0, 0, 0], ["K", "2d", "1/3", "2/3", 0.3271], ["Cd", "1b", 0, 0, 0.5], ["Zn", "2d", "1/3", "2/3", 0.8439], ["F", "3e", 0.5, 0, 0], ["F", "6i", 0.1736, 0.8264, 0.6802]], "relaxed_in": "r²SCAN", "starting_structure": "a calculated one from the Alexandria database"}, "values": {"electron_mass_mₑ": 0.48, "electron_density_of_states_mass_mₑ": 0.48, "effective_density_of_conduction_states_at_300_K_per_cm3": 8.2e+18, "conduction_bottom_at": "Γ", "distance_to_the_next_conduction_band_eV": 3.02, "hole_mass_mₑ": 1.2, "hole_density_of_states_mass_mₑ": 7.9, "effective_density_of_valence_states_at_300_K_per_cm3": 5.6e+20, "valence_top_at": "A", "distance_to_the_next_valence_band_eV": 0.0}, "ground_state": {"method": "r²SCAN", "program": "dft", "energy_above_hull_meV_per_atom": 9, "magnetic_order": "none"}, "notes_on_the_results": {"notes": ["Two bands meet at the valence top, to within 5 meV."]}, "run_times": {"this_property": ["r²SCAN single point with band energies (15 atoms, 4×4×4 k-mesh, bands at 38 k-points): 14 s on 4 vCPUs (Intel Xeon).", "r²SCAN single point with band energies, 5 runs (15 atoms, 4×4×4 k-mesh): from 8 s (bands at 109 k-points) to 20 s (bands at 233 k-points) on 16 vCPUs (Intel Xeon), summing to 68 s.", "BoltzTraP2, band interpolation and Boltzmann transport (15 atoms, 3 bands, 597 irreducible k-points): 14 s on 4 vCPUs (AMD EPYC).", "Together these used 20 vCPU-minutes."]}}